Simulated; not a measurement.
{"formula": "Tb4GaSbS9", "space_group": "Aea2", "property": "the gap and the moments in a hybrid functional", "method": {"name": "a hybrid functional, starting from the crystal as relaxed in r²SCAN", "program": "dft", "settings": {"hybrid": "r2SCAN0"}, "run_in": "r²SCAN0", "as_run": ["The DFT code calculated the crystal as relaxed in r²SCAN, with no atom moved, in r²SCAN0, which has 25% exact exchange at every range, with the rest of exchange and correlation from r²SCAN."], "in_general": "Bands and any moments are made self-consistent in the hybrid from the ground state's magnetic order, with atoms held and without spin–orbit coupling. The less a crystal screens, the more exact exchange it needs. In our tests against 125 nonmagnetic solids' measured gaps, HSE06 was mostly nearer where PBE0 gave under 5 eV, which averaged 0.5 too wide. PBE0 was nearer above. Beyond 6.5 eV both fell short. The DFT code gives the levels and the moments, and our own scripts find the band edges among them.", "caveats": ["The 4f electrons of Tb are held in the core, so these bands lack their levels, some of which may really lie inside a gap.", "Our PAW files hold the 4f electrons of Tb in the core, as those of a trivalent ion, so its 4f moments and levels are left out unless a method treats that shell by name."]}, "notes": ["The DFT code calculated the crystal as relaxed in r²SCAN, with no atom moved, in r²SCAN0, which has 25% exact exchange at every range, with the rest of exchange and correlation from r²SCAN.", "The 4f electrons of Tb are held in the core, so these bands lack their levels, some of which may really lie inside a gap."], "values": {"band_gap_by_r²SCAN0_in_eV": 4.04}, "structure": {"cell": {"a": 13.535, "b": 13.895, "c": 14.151}, "sites": [["Tb", "8b", 0.0997, 0.1719, 0], ["Tb", "8b", 0.104, 0.1096, 0.4526], ["Tb", "8b", 0.1857, 0.1661, 0.7187], ["Tb", "8b", 0.1878, 0.3904, 0.4916], ["Ga", "8b", 0.0906, 0.3949, 0.2272], ["Sb", "8b", 0.114, 0.4207, 0.7635], ["S", "4a", 0, 0, 0.0078], ["S", "4a", 0, 0, 0.6349], ["S", "8b", 0.0125, 0.1927, 0.8199], ["S", "8b", 0.0694, 0.2538, 0.5751], ["S", "8b", 0.0816, 0.0941, 0.2561], ["S", "8b", 0.0997, 0.4093, 0.9361], ["S", "8b", 0.1886, 0.3011, 0.1324], ["S", "8b", 0.1972, 0.4867, 0.3154], ["S", "8b", 0.2444, 0.2324, 0.3868], ["S", "8b", 0.2466, 0.0579, 0.0711]], "relaxed_in": "r²SCAN", "starting_structure": "a measured one from the Crystallography Open Database"}, "notes_on_the_results": {"notes": ["Band gap (r²SCAN0): 4.04 eV, indirect, from a point near k = (0.35, 0.03, 0) to the zone-boundary point k = (0.5, 0, 1). The least direct gap is 4.08 eV, at a point near k = (0.28, 0, 0.01). r²SCAN's own gap is 2.60 eV, from a point near k = (0.35, 0.03, 0) to the zone-boundary point k = (0, 0, 1), and its least direct gap is 2.65 eV. Here k is in the reciprocal axes of the conventional cell."]}, "run_times": {"this_calculation": ["r²SCAN0 single point with band energies (60 atoms, 4 k-points, bands at 6 k-points): 28 min on 32 vCPUs (Intel Xeon)."]}}